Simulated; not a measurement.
{"formula": "LaNi3Si", "space_group": "P4mm", "property": "magnetic moments under pressure", "method": {"name": "r²SCAN, from cells of slightly less and more volume with the shape and atoms relaxed, at 0 K", "program": "dft", "known_error": "In our tests of r²SCAN on three strongly magnetic metals, the net moment's fall with pressure was within 12% of the measured one in two of them, but three times too small in YFe₂, and in 29 crystals whose d ln m/d ln V was 1 or more, another meta-GGA found no magnetic order in half, and typically differed by a factor of two in the rest."}, "caution": "The crystal's structure or ground state is in some doubt; see the notes after the results.", "values": {"log_moment_slope_with_log_volume": 3.9, "hydrostatic_bulk_modulus_GPa": 120}, "structure": {"cell": {"a": 4.073, "c": 4.751}, "sites": [["La", "1a", 0, 0, 0], ["Ni", "1b", 0.5, 0.5, 0.1782], ["Ni", "2c", 0.5, 0, 0.4776], ["Si", "1b", 0.5, 0.5, 0.6975]], "relaxed_in": "r²SCAN", "starting_structure": "a guess, made by putting other elements into another crystal's structure, and relaxing or resizing it with learned potentials"}, "ground_state": {"method": "r²SCAN", "program": "dft", "energy_above_hull_meV_per_atom": 64, "magnetic_order": "ferromagnetic", "kind_of_order_is_decided_in_this_method": false}, "notes_on_the_results": {"notes": ["With 2% less and more volume (steps of 0.02 in ln V), and the shape and atoms relaxed, in the same magnetic order, the pressure changes by +2.49 and −2.31 GPa, which is a bulk modulus of 120 GPa. Each 1% of volume changes a by 0.47% and c by 0.06%.", "The integral of the spin density's size, which is 0.16 μB per atom, changes by −8.48% when squeezed and by +7.13% when stretched, so d ln m/d ln V is 3.90. The net moment changes by −0.046 and +0.036 μB per formula unit.", "The remaining notes are on the crystal's structure and ground state.", "The magnetic order is undecided, since the lowest states are too close to rank with confidence. DFT often gives a metal weak moments that the real one lacks, so this one's may not be real."]}, "run_times": {"this_property": ["r²SCAN relaxation in a fixed cell, 7 runs (5 atoms, 1,134 k-points, spin-polarised): from 9 s (2 steps) to 23 s (4 steps) on 16 vCPUs (AMD EPYC), summing to 1.7 min."]}}